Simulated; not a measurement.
{"formula": "Ti6RhSb2", "space_group": "P-62m", "property": "magnetic ground state among collinear orders", "method": {"name": "r²SCAN", "program": "dft", "known_error": "On metals with no moment on V to Ni or in an f shell in our tests, it told rightly whether a magnet has a net moment or is an antiferromagnet in 4 of 7, gave moments to 7 of 18 that have no magnetic order, and made weak magnets' moments several times too large. Its competing phases and elements may have used any of our builds. Put on one zero, their energies agreed within 0.13 meV per atom in nine of ten, but about one magnetic run in fifty ended in another state."}, "notes": ["The values leave out spin–orbit coupling."], "structure": {"cell": {"a": 7.37, "c": 3.418}, "sites": [["Ti", "3f", 0.3993, 0, 0], ["Ti", "3g", 0.7506, 0, 0.5], ["Rh", "1a", 0, 0, 0], ["Sb", "2d", "1/3", "2/3", 0.5]], "relaxed_in": "r²SCAN", "starting_structure": "a calculated one from the Open Quantum Materials Database"}, "values": {"magnetic_order": "none", "kind_of_order_is_decided_in_this_method": true, "net_moment_μB_per_formula_unit": 0.0}, "ground_state": {"method": "r²SCAN", "program": "dft", "energy_above_hull_meV_per_atom": 50}, "notes_on_the_results": {"notes": ["No lower state came from starting with parallel or opposed spins. The first, coarse run had moments, which died in the relaxation."]}}